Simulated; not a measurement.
{"formula": "SrInAlTe4", "space_group": "P4/nbm", "property": "orbital make-up of the electronic states", "method": {"name": "r²SCAN+rVV10, with Löwdin's projections of the states", "program": "our DFT code", "known_error": "In our tests on 61 crystals, our DFT code and VASP agreed within 0.05 eV on a centre and 1 point on a share nine times in ten, but another choice of orbitals often changes a share by 10 to 60% of itself, and typically moves a centre by 0.1 eV, or by 0.3 for an early metal's d and 0.7 for a metal's p."}, "notes": ["Our DFT code projects the states on free atoms' orbitals, made orthogonal by Löwdin's method, and our own script averages over energy, so counts and shares are approximate.", "A shell's centre is the mean energy of the middle 80% of its filled states, over all its element's atoms, and its marks are the means around their 10% and 90% points. Its count includes its share of the bonds, so a formally empty shell has one too.", "Energies are from the valence-band top, and states are counted down to −17 eV. A shell may have gaps between its marks, so its centre is a mean and needn't be a level. Weight in a distant band can pull a mark far out, and the centre too.", "The shares of the highest filled and the lowest empty state are means over any states that are degenerate with them. Those within 0.3 eV can differ, since a flatter band nearby can outweigh that state.", "The rest of the states lies in shells that aren't named, such as most elements' outer s, or in no orbital, as between the atoms. Most metals' empty p shells aren't projected on, so their neighbours' counts and shares take in part of that weight.", "The empty d shell of Sr is projected on for the shares, and not for the counts.", "The d shell of Sr is wide enough to take in part of the neighbours' states, so its weight in the filled states can be too high.", "These states are calculated without spin–orbit coupling, which would split In 5p and Te 5p.", "The remaining notes are on the crystal's structure and ground state.", "Without spin–orbit coupling, a narrow gap in r²SCAN+rVV10 of a compound of Sb, Te, Hg or Tl can be too wide as well as too narrow.", "With spin–orbit coupling a gap in r²SCAN+rVV10 is usually too narrow, so it needn't be nearer the real one than the gap without."], "structure": {"origin_choice": 2, "cell": {"a": 8.339, "c": 7.005}, "sites": [["Sr", "2a", 0.25, 0.25, 0], ["In", "2d", 0.75, 0.25, 0.5], ["Al", "2c", 0.75, 0.25, 0], ["Te", "8m", 0.073, 0.927, 0.2329]], "relaxed_in": "r²SCAN+rVV10", "starting_structure": "a calculated one, made by putting other elements into a structure from the Materials Project or the Crystallography Open Database and relaxing it with the learned potential PET-OMat"}, "values": {"filled_shells": {"In 5s": {"electrons_per_atom": 1.1, "centre_eV": -5.52, "lower_mark_eV": -11.0, "upper_mark_eV": -2.6}, "In 5p": {"electrons_per_atom": 1.7, "centre_eV": null, "lower_mark_eV": null, "upper_mark_eV": -0.9}, "Al 3p": {"electrons_per_atom": 1.9, "centre_eV": null, "lower_mark_eV": null, "upper_mark_eV": -1.3}, "Te 5s": {"electrons_per_atom": 1.7, "centre_eV": -10.36, "lower_mark_eV": -11.2, "upper_mark_eV": -6.6}, "Te 5p": {"electrons_per_atom": 4.6, "centre_eV": -1.77, "lower_mark_eV": -4.2, "upper_mark_eV": -0.5}}, "shares_within_0.3_eV_of_the_valence_band_top_percent": {"Te 5p": 91, "In 5p": 3, "Sr 4d": 3, "Al 3p": 1, "Te 5s": 1, "the rest": 2}, "shares_within_0.3_eV_of_the_conduction_band_bottom_percent": {"In 5s": 39, "Te 5p": 30, "Sr 4d": 14, "Te 5s": 6, "Al 3p": 3, "In 5p": 3, "the rest": 5}, "shares_of_the_highest_filled_state_percent": {"Te 5p": 94, "Sr 4d": 3, "In 5p": 1, "Te 5s": 1, "the rest": 1}, "shares_of_the_lowest_empty_state_percent": {"In 5s": 41, "Te 5p": 30, "Sr 4d": 16, "Te 5s": 7, "Al 3p": 3, "the rest": 3}}, "ground_state": {"method": "r²SCAN+rVV10", "program": "our DFT code", "energy_above_hull_meV_per_atom": 0, "magnetic_order": "none"}, "notes_on_the_results": {"notes": ["Part of In 5p lies far down, among the s bands, which pull its lower mark down to −10.6 eV, and can pull its centre too, which comes out at −4.39 eV, so neither is given as a value.", "Part of Al 3p lies far down, among the s bands, which pull its lower mark down to −10.6 eV, and can pull its centre too, which comes out at −4.69 eV, so neither is given as a value."]}, "run_times": {"this_property": ["Our DFT code, r²SCAN+rVV10 single point with density of states, 2 runs (14 atoms, 36 k-points, 392-point k-mesh for the density of states): 24 to 28 s each on 16 vCPUs (AMD EPYC).", "Of these, the runs added for the analysis of the shells (methods run: r²SCAN+rVV10) used 6.4 vCPU-minutes.", "Of these, the runs added for the analysis of the band edges (methods run: r²SCAN+rVV10) used 7.5 vCPU-minutes.", "A calculation may also rest on runs that weren't added for it."]}}